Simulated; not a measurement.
{"material": "amorphous SiO₂/largely crystalline HfO₂ with an oxide layer of 50% Ba and 50% Y, at 3.6×10¹⁴ cations/cm²", "family": "thinner and thicker dipole layers between amorphous silica and largely crystalline hafnia", "design": {"dopant": "Y", "codopant": "Ba", "share": 50, "cations": 4}, "added_cations_1e14_per_cm2": {"Ba": 1.81, "Y": 1.81}, "method": "Learned potentials made this structure. NEP89 quenched the two films, and PET-MAD relaxed them, and then, with every mass set to 25 u, melted the middle of the stack at 5000 K, held it at 3200 K for 4.5 ps, cooled it to 1400 K in 9 ps and then to 100 K, and relaxed it. r²SCAN at 500 eV (PAW, Γ point, dipole correction) then relaxed it for up to 12 steps, towards 0.12 eV/Å. Atoms tagged 0 stayed where the potentials put them, and those tagged 2 moved as one body. The undoped stacks' and crystalline oxides' values were calculated beforehand in the DFT code, with the same PAW files. A threshold shift is the vacuum step of a blank, which is the same stack with a layer of HfO₂, less this stack's. The blank's layer has as many cations as this one. What HSE06 adds to the blank is taken from a blank with eight. No cell was tested for whether bonds still join the silica to the hafnia.", "check_against_measurements": "At this dose the method failed its check. With La, Al and Y, mean shifts from the blank were 0.165 V off, where predicting no shift gives 0.166, though the three came out in the measured order. From the stack with no layer, which wasn't the check's zero, they were 0.05 V off. The measured values were interpolated or scaled from other doses, and the other elements and quantities are unchecked at this one. No measured shift was compared for Ba. Measured with Y alone, in other stacks: −0.14 V for 0.1 nm of its oxide, and −0.22 V for 0.7 nm (Zheng et al., IEEE Transactions on Electron Devices, 2022).", "limits": "There is no silicon channel, gate metal or fixed charge, and the layer was put at the interface by hand. The potentials have no explicit long-range electrostatics. PET-MAD's energies favour large dipoles more than r²SCAN's do, so it probably exaggerates differences between layers. The slab's free faces can set its gap. The melt's height is fixed by an assumed volume for each oxide, which the added thickness mostly repeats.", "note": "This is one small glass. Its step scatters from glass to glass by 0.6 to 1.2 V, depending on the layer, so only the mean of many is a prediction. A state's shares are as the DFT code divides it among the atoms, and another division would give other shares.", "zero_of_the_shifts": "The blank only adds HfO₂ to HfO₂, which should shift nothing, yet its vacuum step lies 0.21 ± 0.05 V from that of the stack with no layer, for an unknown cause. So the zero of these shifts is unsure by about that much, and those from the blank were mostly more negative than the measured ones.", "threshold_shift_of_all_cells_V": {"mean": -0.535, "standard_error": 0.074, "cells": 128, "mean_from_the_stack_with_no_layer": -0.322}, "r2SCAN": {"vacuum_step_hafnia_less_silica_eV": -1.145, "slab_gap_eV": 3.862, "highest_filled_state_shares": {"O": 0.94, "Si": 0.04, "Hf": 0.0, "Y": 0.0, "Ba": 0.03}, "lowest_empty_state_shares": {"O": 0.43, "Si": 0.0, "Hf": 0.56, "Y": 0.0, "Ba": 0.0}, "threshold_shift_V": -0.302, "largest_force_left_eV_per_angstrom": 0.091, "dopants": {"Ba": {"effective_coordination_number": 3.5, "oxygen_bond_angstrom": 2.516, "share_of_its_oxygens_on_Si": 0.5, "share_of_its_oxygens_on_Hf": 0.75}, "Y": {"effective_coordination_number": 6.45, "oxygen_bond_angstrom": 2.331, "share_of_its_oxygens_on_Si": 0.14, "share_of_its_oxygens_on_Hf": 0.93}}, "Si_O_Si_bridges": 44, "oxygens_on_one_Si": 8, "O_O_bonds": 0}, "structure_from_the_learned_potentials": {"cell_angstrom": [10.5, 10.5, 28.0], "elements": "O Si O O O O Si O O O Si O O Si O O Si Si Si O O Si O O O Si Si O Si O O O Si O O Si Si O O Si O Si O Si O O O O Si Si O O Si O O Si O O Si O O O O O O O Si O O O Si O O O Hf O O O O O Hf O O Hf O O Hf O O O Hf O O O Hf O O O Hf O Hf O O O O O O O O O O O Hf O O Hf Hf Hf O O Hf O O Hf Hf Hf Hf Hf Hf Hf O O O Hf Hf Hf O O O O O O Hf O Y Ba O O O O O Y Ba", "tags": "010010001011001101110100101100110100100110001000000100100001011101101111112212221112112212212112212111222112122222112122222121222111111121111212111111111", "positions_angstrom": [[7.891, 5.193, 6.334], [9.366, 1.842, 10.341], [6.822, 0.282, 8.063], [1.609, 0.13, 8.014], [1.85, 1.59, 10.312], [0.536, 1.276, 5.892], [8.693, 3.921, 6.998], [8.406, 7.182, 8.035], [3.082, 9.121, 11.838], [0.491, 7.145, 7.927], [8.947, 4.65, 10.125], [7.83, 1.802, 9.874], [2.058, 3.404, 5.384], [9.74, 7.282, 8.974], [9.822, 6.049, 10.069], [7.096, 8.971, 9.918], [4.563, 2.6, 8.272], [1.933, 9.21, 13.048], [3.232, 3.23, 13.849], [7.568, 4.804, 10.912], [5.439, 8.671, 7.767], [9.803, 9.477, 11.294], [3.94, 5.146, 5.245], [1.858, 6.798, 5.654], [3.714, 4.703, 14.43], [4.308, 0.776, 5.944], [6.2, 5.635, 11.313], [0.497, 9.064, 12.265], [6.03, 9.64, 8.917], [7.02, 7.79, 5.861], [5.735, 9.498, 12.144], [4.076, 1.045, 11.745], [7.302, 1.797, 8.33], [9.864, 8.662, 9.882], [4.41, 7.724, 5.499], [0.564, 7.515, 6.331], [6.932, 8.636, 11.483], [9.622, 7.086, 5.703], [4.414, 2.258, 5.195], [3.195, 2.176, 11.042], [9.724, 0.606, 11.315], [1.221, 1.483, 8.816], [6.127, 2.892, 8.37], [3.434, 6.524, 5.981], [3.268, 2.172, 17.175], [3.928, 3.719, 7.318], [5.436, 10.142, 5.586], [4.317, 1.161, 7.535], [8.194, 6.815, 6.454], [3.628, 3.622, 5.729], [8.135, 2.38, 7.046], [3.973, 6.442, 16.805], [0.884, 2.815, 6.313], [3.536, 6.479, 7.591], [10.13, 1.472, 8.975], [1.424, 10.497, 6.392], [8.848, 4.271, 8.558], [2.868, 0.084, 5.656], [5.616, 8.594, 6.15], [9.726, 3.362, 10.828], [0.703, 9.109, 6.073], [6.768, 7.102, 11.753], [2.912, 3.269, 12.22], [4.731, 10.018, 9.824], [10.112, 3.799, 6.224], [3.942, 2.831, 9.76], [5.074, 5.638, 14.16], [1.507, 2.741, 7.829], [4.672, 7.167, 14.332], [8.388, 9.122, 12.109], [4.373, 9.997, 11.411], [2.07, 7.989, 14.076], [1.756, 8.376, 17.209], [4.306, 2.09, 14.298], [10.134, 0.436, 21.276], [8.387, 9.82, 20.989], [10.288, 0.634, 19.054], [6.635, 9.498, 22.8], [8.386, 7.097, 20.797], [8.382, 1.847, 20.789], [9.887, 4.482, 17.353], [6.235, 5.14, 15.189], [1.292, 0.612, 16.801], [4.884, 8.351, 22.378], [10.119, 5.685, 19.166], [7.249, 10.386, 14.676], [1.383, 8.353, 22.381], [1.383, 4.574, 20.991], [6.217, 7.968, 18.192], [4.884, 9.821, 20.986], [8.383, 3.098, 22.375], [4.706, 4.116, 18.187], [8.385, 4.572, 20.989], [2.031, 2.893, 14.879], [8.05, 7.247, 18.689], [3.135, 1.806, 22.745], [3.139, 7.057, 22.754], [8.729, 6.978, 13.758], [6.634, 5.686, 21.28], [2.984, 6.03, 19.169], [10.458, 9.624, 17.137], [9.195, 4.375, 15.453], [4.882, 4.573, 20.99], [6.631, 7.058, 22.748], [6.633, 1.806, 22.743], [1.082, 5.729, 16.939], [8.586, 3.005, 17.801], [4.88, 7.098, 20.794], [2.11, 0.098, 13.848], [4.882, 1.847, 20.789], [10.13, 1.804, 22.748], [1.383, 9.822, 20.988], [3.134, 0.436, 21.274], [1.381, 7.1, 20.799], [8.488, 10.345, 17.307], [8.348, 1.317, 18.645], [8.385, 8.35, 22.38], [2.917, 0.984, 15.462], [3.133, 9.499, 22.801], [1.38, 1.849, 20.791], [4.882, 3.098, 22.375], [10.136, 9.497, 22.804], [10.131, 7.055, 22.757], [1.174, 6.918, 18.556], [10.133, 5.688, 21.283], [1.58, 1.616, 18.556], [1.382, 3.1, 22.377], [6.636, 0.435, 21.273], [3.133, 5.688, 21.282], [8.535, 8.9, 14.348], [7.576, 7.995, 15.838], [9.935, 8.2, 18.499], [6.516, 0.762, 19.209], [8.041, 6.003, 15.268], [4.936, 6.233, 18.572], [4.88, 2.078, 18.495], [6.633, 4.246, 22.803], [6.776, 5.708, 19.229], [8.542, 6.05, 17.228], [1.062, 3.396, 17.981], [5.096, 5.681, 10.224], [10.133, 4.245, 22.805], [3.24, 7.947, 15.664], [3.132, 4.246, 22.805], [2.832, 4.355, 16.785], [2.795, 5.704, 9.575], [5.646, 5.037, 12.744], [3.301, 0.809, 19.195], [5.903, 1.47, 16.912], [4.054, 9.752, 15.903], [10.182, 9.305, 15.261], [6.354, 9.76, 16.602], [6.976, 2.439, 14.856]]}, "structure_after_r2SCAN": {"cell_angstrom": [10.5, 10.5, 28.0], "elements": "O Si O O O O Si O O O Si O O Si O O Si Si Si O O Si O O O Si Si O Si O O O Si O O Si Si O O Si O Si O Si O O O O Si Si O O Si O O Si O O Si O O O O O O O Si O O O Si O O O Hf O O O O O Hf O O Hf O O Hf O O O Hf O O O Hf O O O Hf O Hf O O O O O O O O O O O Hf O O Hf Hf Hf O O Hf O O Hf Hf Hf Hf Hf Hf Hf O O O Hf Hf Hf O O O O O O Hf O Y Ba O O O O O Y Ba", "tags": "010010001011001101110100101100110100100110001000000100100001011101101111112212221112112212212112212111222112122222112122222121222111111121111212111111111", "positions_angstrom": [[7.891, 5.193, 6.334], [9.373, 1.819, 10.339], [6.822, 0.282, 8.063], [1.609, 0.13, 8.014], [1.844, 1.591, 10.306], [0.536, 1.276, 5.892], [8.693, 3.921, 6.998], [8.406, 7.182, 8.035], [3.108, 8.959, 11.748], [0.491, 7.145, 7.927], [8.974, 4.642, 10.12], [7.834, 1.79, 9.875], [2.058, 3.404, 5.384], [9.74, 7.282, 8.974], [9.826, 6.05, 10.063], [7.093, 8.958, 9.93], [4.563, 2.6, 8.272], [2.039, 8.997, 13.042], [3.423, 2.91, 13.877], [7.58, 4.796, 10.873], [5.439, 8.671, 7.767], [9.864, 9.445, 11.301], [3.94, 5.146, 5.245], [1.858, 6.798, 5.654], [3.982, 4.36, 14.436], [4.308, 0.776, 5.944], [6.247, 5.708, 11.158], [0.538, 9.02, 12.312], [6.03, 9.64, 8.917], [7.02, 7.79, 5.861], [5.746, 9.451, 12.134], [4.043, 0.929, 11.702], [7.302, 1.797, 8.33], [9.917, 8.66, 9.873], [4.41, 7.724, 5.499], [0.564, 7.515, 6.331], [6.969, 8.603, 11.498], [9.622, 7.086, 5.703], [4.414, 2.258, 5.195], [3.209, 2.11, 11.036], [9.733, 0.574, 11.314], [1.221, 1.483, 8.816], [6.127, 2.892, 8.37], [3.434, 6.524, 5.981], [3.49, 1.767, 17.193], [3.928, 3.719, 7.318], [5.436, 10.142, 5.586], [4.317, 1.161, 7.535], [8.194, 6.815, 6.454], [3.628, 3.622, 5.729], [8.135, 2.38, 7.046], [4.258, 6.035, 16.738], [0.884, 2.815, 6.313], [3.536, 6.479, 7.591], [10.129, 1.462, 8.968], [1.424, 10.497, 6.392], [8.848, 4.271, 8.558], [2.868, 0.084, 5.656], [5.616, 8.594, 6.15], [9.728, 3.341, 10.827], [0.703, 9.109, 6.073], [6.854, 7.069, 11.863], [2.965, 3.102, 12.294], [4.719, 9.975, 9.799], [10.112, 3.799, 6.224], [3.963, 2.818, 9.778], [5.252, 5.32, 13.942], [1.507, 2.741, 7.829], [4.879, 6.827, 14.284], [8.464, 9.018, 12.09], [4.374, 9.897, 11.38], [2.244, 7.691, 13.947], [2.003, 7.868, 17.155], [4.537, 1.769, 14.231], [10.43, -0.135, 21.163], [8.682, 9.248, 20.876], [10.583, 0.094, 18.945], [6.93, 8.926, 22.687], [8.681, 6.525, 20.684], [8.678, 1.275, 20.676], [10.134, 3.962, 17.164], [6.607, 4.734, 14.636], [1.632, 0.099, 16.745], [5.179, 7.779, 22.265], [10.343, 5.157, 19.03], [7.551, 9.935, 14.633], [1.679, 7.781, 22.268], [1.678, 4.002, 20.878], [6.582, 7.418, 18.079], [5.179, 9.25, 20.873], [8.679, 2.526, 22.262], [5.074, 3.615, 18.046], [8.68, 4.0, 20.876], [2.294, 2.547, 14.967], [8.386, 6.648, 18.575], [3.431, 1.234, 22.632], [3.434, 6.485, 22.641], [9.202, 6.584, 13.583], [6.93, 5.114, 21.167], [3.257, 5.425, 19.032], [10.755, 9.144, 17.099], [9.481, 3.86, 15.259], [5.177, 4.001, 20.877], [6.926, 6.486, 22.635], [6.928, 1.234, 22.63], [1.317, 5.246, 16.813], [8.821, 2.436, 17.57], [5.176, 6.526, 20.681], [2.334, -0.171, 13.886], [5.177, 1.275, 20.676], [10.426, 1.233, 22.635], [1.679, 9.25, 20.875], [3.429, -0.135, 21.161], [1.676, 6.528, 20.686], [8.741, 9.809, 17.248], [8.66, 0.801, 18.548], [8.681, 7.778, 22.267], [3.312, 0.578, 15.478], [3.428, 8.927, 22.688], [1.676, 1.278, 20.678], [5.178, 2.526, 22.262], [10.431, 8.925, 22.691], [10.427, 6.483, 22.644], [1.433, 6.386, 18.462], [10.429, 5.116, 21.17], [1.86, 1.138, 18.474], [1.678, 2.528, 22.264], [6.931, -0.137, 21.16], [3.428, 5.116, 21.169], [8.856, 8.47, 14.231], [7.815, 7.472, 15.582], [10.221, 7.668, 18.416], [6.816, 0.283, 19.071], [8.404, 5.548, 14.994], [5.24, 5.71, 18.465], [5.15, 1.551, 18.422], [6.928, 3.674, 22.69], [7.086, 5.146, 19.115], [8.812, 5.541, 17.007], [1.262, 2.902, 17.911], [5.355, 6.032, 9.929], [10.429, 3.673, 22.692], [3.418, 7.502, 15.569], [3.427, 3.674, 22.692], [3.1, 3.927, 16.778], [2.98, 5.83, 9.679], [5.4, 4.98, 12.356], [3.582, 0.265, 19.091], [5.934, 0.845, 16.754], [4.27, 9.256, 15.822], [10.451, 8.87, 15.227], [6.616, 9.186, 16.483], [7.314, 1.969, 14.931]]}, "run_times": ["melt and quench of 2 cells with the learned potential PET-MAD, 64 runs (153 atoms): 1,870 to 5,090 s each on 4 vCPUs (AMD EPYC, Intel Xeon).", "r²SCAN relaxation, 128 runs (153 atoms): 103 to 1,250 s each on 16 vCPUs (AMD EPYC, Intel Xeon).", "HSE06 single point, 4 runs (153 atoms): 381 to 768 s each on 16 vCPUs (AMD EPYC, Intel Xeon)."]}